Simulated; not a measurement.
{"formula": "ThRh3", "space_group": "Pm-3m", "property": "relaxed structure and ground state", "method": {"name": "rev-vdW-DF2", "program": "VASP 6.6.1", "in_general": "The crystal is relaxed with density functional theory in VASP, a plane-wave PAW code, using rev-vdW-DF2, a nonlocal van der Waals functional, with spin. DFT starts from a learned potential's guess (PET-MAD or PET-OMat) where that lies near the starting structure, and from the starting structure too where the guess goes far. A few collinear magnetic orders are tried wherever a moment survives, and the relaxation keeps the starting symmetry unless such an order lowers it. All this is at 0 K, for perfectly ordered crystals, without zero-point energy, spin–orbit coupling or a Hubbard U. VASP gives the energies, forces and stresses, and our own optimiser moves the atoms and the cell, with the stress corrected for the finite cutoff."}, "notes": ["Thorium has no stable isotope, so this crystal is radioactive."], "structure": {"cell": {"a": 4.106}, "sites": [["Th", "1a", 0, 0, 0], ["Rh", "3c", 0, 0.5, 0.5]], "relaxed_in": "rev-vdW-DF2", "starting_structure": "a measured one from the Crystallography Open Database", "before_relaxation": {"space_group": "Pm-3m", "cell": {"a": 4.146}, "sites": [["Th", "1a", 0, 0, 0], ["Rh", "3c", 0, 0.5, 0.5]]}}, "values": {"volume_Å3_per_atom": 17.31, "density_g_per_cm3": 12.97, "formation_energy_eV_per_atom": -0.705, "band_gap_eV": 0.0, "magnetic_order": "none"}, "measured": ["Measured at an unlisted temperature: a = 4.146 Å (Murabayashi and Kleykamp, Journal of the Less-Common Metals 39, 235, 1975; COD 1522560). The relaxed volume is 2.9% smaller."], "notes_on_the_results": {"notes": ["Relaxed ThRh₃: space group Pm-3m, 4 atoms in the primitive cell, 17.31 Å³ per atom, 12.97 g/cm³", "Neighbours: Th has 12 Rh at 2.90 Å [cuboctahedron]. Rh has 4 Th at 2.90 Å and 8 Rh at 2.90 Å [cuboctahedron].", "Formation energy: −0.705 eV per atom, from fcc Th (space group Fm-3m) and fcc Rh (space group Fm-3m).", "Magnetism: no moments. No lower state came from starting with parallel spins.", "Band gap (rev-vdW-DF2): none, so it is a metal. The density of states at the Fermi level, averaged over about 0.1 eV, is 0.85 per eV per atom."]}, "run_times": {"this_calculation": ["VASP, rev-vdW-DF2 single point, 3 runs (4 atoms, light settings): from 18 s (5×5×5 k-mesh, spin-polarised) to 35 s (500 k-points, spin-polarised) on 16 vCPUs, summing to 74 s.", "The learned potential PET-OMat, finite-difference Hessian to precondition DFT's relaxation, 2 runs (4 atoms): 6 to 7 s each on 4 vCPUs (AMD EPYC).", "VASP, rev-vdW-DF2 relaxation, 2 runs (4 atoms, 3 steps): 52 s (7×7×7 k-mesh) and 2.0 min (1,458 k-points) on 16 vCPUs (AMD EPYC).", "VASP, rev-vdW-DF2 single point with band energies (4 atoms, 686 k-points, bands at 78 k-points): 36 s on 16 vCPUs (Intel Xeon).", "Together these used 77 vCPU-minutes."]}}